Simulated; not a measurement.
{"formula": "Li6MoN4", "space_group": "P4_2/nmc", "property": "spin–orbit splittings at the band edges", "method": {"name": "r²SCAN with spin–orbit coupling", "program": "dft", "known_error": "In our tests on 11 semiconductors with no atom heavier than tellurium, r²SCAN's split-off energies were typically 5% under the measured ones (in Carrier and Wei, arXiv:cond-mat/0403409), while its gaps are usually too narrow, and its spin splittings have had only one test against measurement (Sakano et al., arXiv:1205.3005)."}, "notes": ["The bands, and so the gap, were made self-consistent with spin–orbit coupling, with no atom moved.", "The crystal has an inversion, which with time reversal keeps every level twofold, so no band's spins are split.", "Coordinates of k are in the reciprocal axes of the conventional cell.", "The remaining notes are on the crystal's structure and ground state.", "The gap in r²SCAN is typically 20 to 30% too narrow, by our tests."], "structure": {"origin_choice": 2, "cell": {"a": 6.632, "c": 4.881}, "sites": [["Li", "4d", 0.25, 0.25, 0.17], ["Li", "8f", 0.5363, 0.4637, 0.25], ["Mo", "2a", 0.75, 0.25, 0.75], ["N", "8g", 0.25, 0.5086, 0.4486]], "relaxed_in": "r²SCAN", "starting_structure": "a calculated one from the Materials Project"}, "values": {"r²SCAN_gap_without_the_coupling_eV": 3.09, "r²SCAN_gap_with_the_coupling_eV": 3.09, "valence_top_at": "Γ", "conduction_bottom_at": "near k = (0, 0, 0.29)", "valence_spin_splitting_meV": 0, "valence_spin_splitting_coefficient_α_eV_Å": 0, "conduction_spin_splitting_meV": 0, "conduction_spin_splitting_coefficient_α_eV_Å": 0}, "ground_state": {"method": "r²SCAN", "program": "dft", "energy_above_hull_meV_per_atom": 0, "magnetic_order": "none"}, "notes_on_the_results": {"notes": ["Without the coupling, neither edge is a threefold level that lies clear of the other bands, so no split-off energy is given."]}, "run_times": {"this_property": ["r²SCAN+SOC single point with band energies (22 atoms, 48 k-points, with a search for the band edges over many further k-points): 8 s on 16 vCPUs (AMD EPYC)."]}}